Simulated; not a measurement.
{"formula": "NaGd2OsO6", "space_group": "P2_1/c", "property": "effective masses", "method": {"name": "r²SCAN without spin–orbit coupling or phonons, as the bare bands' conductivity masses, averaged over each edge's carriers at 300 K", "program": "The DFT code and BoltzTraP2 26.3.1"}, "notes": ["A carrier's mass is the harmonic mean over directions.", "The distance to the next band is the least at one k-point, among the states within 0.1 eV of the edge.", "Spin–orbit coupling on its heavy atoms can change the masses markedly.", "The moments are held in their order, which a real crystal may have lost at 300 K. Another order, even of nearly the same energy, can halve or double a heavy mass.", "Values are capped at 50 mₑ. A heavier mass is only rough, and the interpolation's noise can make it far too light.", "The remaining notes are on the crystal's structure and ground state.", "With spin–orbit coupling a gap in r²SCAN is usually too narrow, so it needn't be nearer the real one than the gap without.", "The magnetic orders were compared without spin–orbit coupling, which is strong on Os, and can change which is lowest.", "r²SCAN can choose the wrong magnetic order, or give one to a crystal that really has none."], "caution": "Some of these results are doubtful; see the notes after them.", "values": {"electron_mass_mₑ": 4.9, "electron_masses_by_direction_mₑ": {"along b": 2.5, "at 21° from the normal to the bc plane": 4.8, "along [10−1]": "over 50"}, "electron_density_of_states_mass_mₑ": 8.1, "effective_density_of_conduction_states_at_300_K_per_cm3": 5.8e+20, "distance_to_the_next_conduction_band_of_its_spin_eV": 0.0, "hole_mass_mₑ": 4.6, "hole_masses_by_direction_mₑ": {"along b": 2.8, "at 21° from the normal to the bc plane": 3.6, "at 2° from [10−1]": "over 50"}, "hole_density_of_states_mass_mₑ": 7.5, "effective_density_of_valence_states_at_300_K_per_cm3": 5.2e+20, "distance_to_the_next_valence_band_of_its_spin_eV": 0.0}, "structure": {"cell": {"a": 5.435, "b": 5.848, "c": 9.478, "beta": 123.8}, "sites": [["Na", "2a", 0, 0, 0], ["Gd", "4e", 0.2206, 0.0732, 0.745], ["Os", "2d", 0.5, 0, 0.5], ["O", "4e", 0.1485, 0.1727, 0.4452], ["O", "4e", 0.2612, 0.7166, 0.4226], ["O", "4e", 0.4042, 0.0604, 0.2706]], "relaxed_in": "r²SCAN", "starting_structure": "a calculated one from the Open Quantum Materials Database"}, "ground_state": {"method": "r²SCAN", "program": "dft", "energy_above_hull_meV_per_atom": 0, "magnetic_order": "antiferromagnetic"}, "notes_on_the_results": {"notes": ["Electrons: 2.50 mₑ along b, 4.78 at 21° from the normal to the bc plane and 190 along [10−1], with a harmonic mean of 4.88. Their density-of-states mass, with all bands and valleys, is 8.13 mₑ. At the edge's own wavevector, the next band of its spin lies 0.03 eV higher. Among the states within 0.1 eV of the edge, that vertical distance falls to zero.", "Holes: 2.78 mₑ along b, 3.65 at 21° from the normal to the bc plane and 58 at 2° from [10−1], with a harmonic mean of 4.61. Their density-of-states mass, with all bands and valleys, is 7.52 mₑ. Two bands of one spin meet at the edge, to within 5 meV.", "The gap of these bands, 1.41 eV, is well under HSE06's, 2.65, so their edges may be other states than the real ones, or have other shapes.", "The magnetic cell is twice as large as the crystal's primitive cell. That folds the bands, so the next band can be the same one, brought from another wavevector.", "The remaining notes are on the crystal's structure and ground state.", "The ground state's band edges weren't searched for again with spin–orbit coupling, so its gap with that may be too wide.", "Without a U, the gap in r²SCAN of a compound with moments on an open d shell can be several times too narrow."], "on_the_method": {"known_error": "We have no test on magnets or on bands as narrow as its electrons' and holes', whose masses depend strongly on the functional, and whose real carriers often hop as small polarons."}}, "run_times": {"this_property": ["r²SCAN single point with band energies, 9 runs (40 atoms, 80 k-points, spin-polarised): from 67 s (bands at 39 k-points) to 4.6 min (bands at 160 k-points) on 16 vCPUs (Intel Xeon), summing to 26 min.", "BoltzTraP2, band interpolation and Boltzmann transport (40 atoms, 24 bands, 541 irreducible k-points): 10 s on 4 vCPUs (AMD EPYC).", "Together these used 7.0 vCPU-hours."]}}